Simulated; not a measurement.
{"formula": "Sc2MgCoC", "space_group": "P4/mmm", "property": "magnetic ground state among collinear orders", "method": {"name": "r²SCAN", "program": "dft", "known_error": "On metals of V to Ni other than oxides and halides in our tests, it told rightly whether a magnet has a net moment or is an antiferromagnet in 82 of 96, made strong magnets' net moments 14% too large on average, and gave moments to 13 of 22 that have no magnetic order. Its competing phases and elements may have used any of our builds. Put on one zero, their energies agreed within 0.13 meV per atom in nine of ten, but about one magnetic run in fifty ended in another state."}, "notes": ["The moments are spins alone, and a site's is that within a sphere whose radius is about 0.4 of its atom's shortest bond.", "r²SCAN puts the magnetic metals Cr, Fe and Co too low in energy beside many of their compounds, so one that has been made can seem unstable, most of all where that element is among its competing phases.", "Plain r²SCAN's moments in the antiferromagnetic metals that we tested were about right where the measured ones are large, but 1 to 2 μB too high where those are about 2 μB or less. Plain r²SCAN also gives moments, small or large, to many metals that have no magnetic order."], "caution": "Some of these results are doubtful; see the notes after them.", "structure": {"cell": {"a": 4.658, "c": 3.67}, "sites": [["Sc", "2e", 0, 0.5, 0.5], ["Mg", "1a", 0, 0, 0], ["Co", "1c", 0.5, 0.5, 0], ["C", "1d", 0.5, 0.5, 0.5]], "relaxed_in": "r²SCAN", "starting_structure": "a calculated one from the Alexandria database"}, "values": {"magnetic_order": "antiferromagnetic", "kind_of_order_is_decided_in_this_method": true, "net_moment_μB_per_formula_unit": 0.0, "site_moments_μB": {"Co": [1.07, -1.07]}, "list_of_orders": [{"order": "the ground state's order (spins opposed in all of the Co–Co pairs at 3.70 Å and none at 4.63 Å)", "energy_meV_per_magnetic_atom": -12.7}, {"order": "parallel spins", "energy_meV_per_magnetic_atom": 0}, {"order": "spins opposed in half of the Co–Co pairs at 3.70 Å and none at 4.63 Å", "energy_meV_per_magnetic_atom": 16.3}, {"order": "spins opposed in all of the Co–Co pairs at 3.70 Å and half at 4.63 Å", "energy_meV_per_magnetic_atom": 16.9}]}, "ground_state": {"method": "r²SCAN", "program": "dft", "energy_above_hull_meV_per_atom": 127}, "notes_on_the_results": {"notes": ["By their coarse meshes of k-points, the list's energies can be several meV off.", "Spins are opposed in all of the Co–Co pairs at 3.67 Å and in none at 4.66 Å. The spins form alternating (001) layers, 3.7 Å apart.", "This is the lowest state found from nine collinear starts. The list's distances and energies, per Co, are from rougher runs with fewer k-points, on the structure relaxed from parallel spins. With the two compared states relaxed and with the full k-points, this state lies 19.7 meV per Co below parallel spins. The list leaves out further states, from +31 up."]}}